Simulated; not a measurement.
{"formula": "TiVO3", "space_group": "R3c", "property": "surface energy and band edges", "of": {"face": "(1 0 -1 1)", "terminations": ["half a plane of O, with V at 0.34 Å, O at 0.65 Å and Ti at 1.18 Å beneath it as cut", "half a plane of O, with O at 0.50 Å and Ti at 0.92 Å beneath it as cut"]}, "method": {"name": "r²SCAN+U (U = 1.4 eV on Ti and 1 eV on V) on a slab", "program": "dft", "known_error": "Magnets with a gap are untested, and on ten faces of other crystals ionisation energies were on average 0.8 eV too low in r²SCAN and 0.4 eV off in HSE06, and up to 1.7 and 1.1 too low. No slab in those tests had a U."}, "notes": ["The slab was started in the crystal's magnetic order, and no other was tried at the face.", "The moments are sizes, for each element's outermost atoms, however deep those lie. Each is within a sphere whose radius is about 0.4 of its atom's shortest bond, so a change in that bond at the face changes the value by that alone.", "The cut leaves half of one plane on each side, and a face that ends in a whole plane can have very different values.", "The cut breaks 12.1 Ti–O (1.90 to 2.12 Å) and 12.1 V–O (2.07 to 2.09 Å) bonds per nm², for the two new faces together.", "The slab's two sides differ, so its energy and stress are their means, and any pair of numbers is in the order of the terminations.", "With a U, the d or f electrons at a face may have several states, and no other was sought.", "The slab is bare and stoichiometric. A learned potential (PET-OMat) chose its cut and starting positions, from which r²SCAN+U relaxed it, with its middle held. A reconstruction may have been missed.", "The remaining notes are on the crystal's structure and ground state.", "In our tests on oxides, the gap in r²SCAN with a U missed measured ones by 0.5 eV on average, and was about as often too wide as too narrow.", "r²SCAN+U can choose the wrong magnetic order, or give one to a crystal that really has none."], "caution": "Some of these results are doubtful; see the notes after them.", "structure": {"cell": {"a": 5.079, "c": 13.973}, "sites": [["Ti", "6a", 0, 0, 0], ["V", "6a", 0, 0, 0.2003], ["O", "18b", 0.0122, 0.3689, 0.2685]], "relaxed_in": "r²SCAN+U (U = 1.4 eV on Ti and 1 eV on V)", "starting_structure": "a calculated one from the Materials Project", "slab": {"atoms": 100, "thickness_A": 21.0, "surface_cell": {"a": 5.5, "b": 9.05, "gamma": 95.2}}}, "values": {"mean_surface_energy_J_per_m2": 1.97, "ionisation_energy_eV": [3.28, 4.89], "electron_affinity_eV": [2.49, 4.11], "mean_tensile_surface_stress_averaged_over_directions_N_per_m": -0.8, "outer_atoms_move_out_from_slab_middle_A": [{"O": -0.03}, {"O": -0.19}], "moment_within_spheres_of_topmost_atoms_μB": [{"V": 1.96}, {"V": {"least": 1.32, "greatest": 1.96}}], "their_moment_within_spheres_in_the_crystal_μB": [{"V": 1.96}, {"V": 1.96}]}, "ground_state": {"method": "r²SCAN+U", "program": "dft", "energy_above_hull_meV_per_atom": 16, "magnetic_order": "antiferromagnetic"}, "notes_on_the_results": {"notes": ["Relaxing forms new V–O bonds of 2.08 Å in place of severed ones.", "It moves V atoms by up to 1.1 Å, so the values are of a face that has rearranged, and may no longer end as it was cut.", "A calculation of the band edges in HSE06 failed, since the slab's spins changed in one of its runs.", "Another cut of this face, which the learned potential puts about as low or lower, wasn't calculated to the end or failed a check.", "The remaining notes are on the crystal's structure and ground state.", "The crystal lies 16 meV per atom above another structure of this formula, one from the Materials Project in space group R-3."]}, "run_times": {"this_property": ["The learned potential PET-OMat, first guess at the structure, which DFT may not use (10 atoms): 9 s on 4 vCPUs (AMD EPYC).", "The learned potential PET-OMat, screening and relaxations of candidate slabs, 3 runs (at most 96 atoms): from 64 s (1 face) to 4.8 min (13 faces) on 16 vCPUs, summing to 7.2 min.", "r²SCAN+U single point, 24 runs (spin-polarised): from 32 s (30 atoms, 16 k-points, cell with vacuum) to 27 min (100 atoms, 60 k-points, cell with vacuum) on 16 vCPUs (AMD EPYC), summing to 1.9 h.", "r²SCAN+U single point, 4 runs (spin-polarised): from 58 s (10 atoms, 288 k-points) to 71 s (10 atoms, 360 k-points) on 4 vCPUs (AMD EPYC), summing to 4.3 min.", "r²SCAN+U relaxation in a fixed cell, 11 runs (spin-polarised, cell with vacuum): from 32 s (30 atoms, 25 k-points, 6 steps) to 7.9 min (50 atoms, 56 k-points, 8 steps) on 16 vCPUs (AMD EPYC), summing to 36 min.", "r²SCAN+U single point with band energies, 2 runs (spin-polarised, cell with vacuum): 7.2 min (50 atoms, 110 k-points, bands at 38 k-points) and 10 min (100 atoms, 24 k-points, bands at 22 k-points) on 16 vCPUs (AMD EPYC).", "r²SCAN+U single point with band energies, 2 runs (10 atoms, bands at 1 k-point, spin-polarised): 10 s (4×4×4 k-mesh) and 20 s (6×6×6 k-mesh) on 4 vCPUs (AMD EPYC).", "HSE06 single point with band energies (10 atoms, 4×4×4 k-mesh, bands at 3 k-points, spin-polarised): 31 s on 16 vCPUs (AMD EPYC).", "PBEsol+U single point (10 atoms, 3×3×3 k-mesh, spin-polarised): 5 s on 4 vCPUs (AMD EPYC).", "HSE06 single point, 4 runs (spin-polarised): from 16 s (10 atoms, 4×4×4 k-mesh) to 3.8 min (30 atoms, 16 k-points, cell with vacuum) on 16 vCPUs (AMD EPYC), summing to 11 min.", "HSE06 single point (60 atoms, 6 k-points, spin-polarised, cell with vacuum): 2.7 h on 16 vCPUs (AMD EPYC).", "Together these used 92 vCPU-hours.", "These runs were for 4 cuts of its faces together."]}}